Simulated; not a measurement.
{"material": "amorphous Hf₀.₆Sc₀.₄O₁.₃₁N₀.₃₃ on 4H-SiC", "family": "amorphous insulators on GaN and silicon carbide", "design": {"channel": "4H-SiC", "host": "Hf", "guest": "Sc", "share": 0.4, "nitrogen": 0.2}, "what": "one cell of amorphous Hf₀.₆Sc₀.₄O₁.₃₁N₀.₃₃", "formula": "Hf24Sc16N14O51", "method": "Quenched from the melt with the learned potential PET-MAD, which also gave the vibrations, and relaxed with its cell in r²SCAN (our DFT code). The gap with vibrations is from one snapshot, so its difference from the gap at rest is noisy. A gap is at Γ. It passes over one filled level for every 20 anions, and up to as many empty ones that are spread over fewer than ten atoms. The optical permittivity is from r²SCAN in VASP.", "check_against_measurements": {"summary": "Barriers for holes were compared with 18 photoemission values from three groups, mostly of simple oxides on GaN. A change of insulator within one group's values was 0.63 eV off, against 1.03 eV for predicting no change, but among the metal oxides alone it was hardly better than predicting no change. Barriers for electrons failed the same check (1.6 eV off, no better than no change), and oxynitrides, the interface's own dipole and the other properties are unchecked.", "properties": {"barrier for holes": {"bar": "missed, with an error in a change of 0.63 eV, where 0.5 was allowed and predicting no change gives 1.03", "least_change_taken_as_resolved": "0.65 eV"}}, "failed": {"barrier for electrons": "an error in a change of 1.63 eV, against a bar of 0.50 and 1.60 for predicting no change"}}, "known_limit": "Against 12 measured cases on GaN and SiC, ten of this method's conduction edges were within about 0.8 eV, as often high as low. MgO's was about 3 eV too low, and that of an oxide of Al and Ti 1.5 eV too high. So a change in the barrier for electrons between insulators was no better than predicting none.", "caveats": ["By our own rule, a cell is partly crystallised if its cations' strongest Bragg peak is over half a perfect crystal's. Glassy ones have 0.15 to 0.4 of it, and some lie between.", "The hybrid's gaps of these glasses can miss those of real films by about 2 eV either way. Silica's is 9.9 eV against a measured 8.9 (Afanas'ev and Stesmans, 2000), and MgO's barriers on GaN are 2.3 eV for holes and 0.1 for electrons, against a measured 1.2 and 2.8 (Supardan and colleagues, 2019)."], "quench_ps": 13.8, "partly_crystallised": false, "density_g_cm3": 7.281, "optical_permittivity_zz": 4.722, "gap_ev": {"r2scan": 3.433, "hse06": 4.357, "dielectric_dependent_pbe0": 4.786, "dielectric_dependent_pbe0_with_vibrations": 4.648}, "cations": {"Hf": {"anions_around": 6.125, "median_bond_angstrom": 2.12}, "Sc": {"anions_around": 5.812, "median_bond_angstrom": 2.139}}, "largest_force_left_ev_angstrom": 0.056, "structure_from_learned_potential": {"lattice_angstrom": [[11.102, 0.0, 0.0], [0.0, 11.102, 0.0], [0.0, 0.0, 11.102]], "sites_fractional": [["O", 0.4708, 0.7929, 0.0446], ["O", 0.1437, 0.2737, 0.2843], ["O", 0.8596, 0.8674, 0.6349], ["O", 0.6621, 0.9995, 0.5532], ["N", 0.2608, 0.1336, 0.1424], ["O", 0.9021, 0.1916, 0.197], ["Sc", 0.1007, 0.6622, 0.4892], ["Sc", 0.1512, 0.8385, 0.1234], ["Hf", 0.4527, 0.1352, 0.1222], ["O", 0.7484, 0.3192, 0.5202], ["Hf", 0.5675, 0.6304, 0.7696], ["O", 0.1313, 0.4943, 0.5787], ["N", 0.0448, 0.162, 0.9528], ["Sc", 0.6534, 0.5793, 0.2339], ["Sc", 0.8922, 0.2632, 0.0229], ["O", 0.0051, 0.6856, 0.6533], ["Hf", 0.7716, 0.36, 0.7018], ["Sc", 0.6225, 0.8554, 0.9494], ["O", 0.9637, 0.8311, 0.8813], ["O", 0.2714, 0.0614, 0.5105], ["Hf", 0.0595, 0.2063, 0.7604], ["Hf", 0.132, 0.5682, 0.9959], ["Hf", 0.5661, 0.1276, 0.8487], ["O", 0.0398, 0.6873, 0.1115], ["N", 0.4618, 0.4961, 0.4048], ["N", 0.6417, 0.7354, 0.6232], ["Hf", 0.8582, 0.7029, 0.9985], ["O", 0.6947, 0.4153, 0.3064], ["O", 0.6615, 0.4678, 0.7915], ["N", 0.4506, 0.5258, 0.885], ["Hf", 0.5984, 0.3991, 0.9576], ["O", 0.8092, 0.0983, 0.9958], ["O", 0.9734, 0.5901, 0.8968], ["O", 0.0822, 0.2261, 0.5681], ["Sc", 0.82, 0.2256, 0.3544], ["N", 0.4135, 0.284, 0.2348], ["Hf", 0.3268, 0.8595, 0.8947], ["N", 0.9415, 0.346, 0.7682], ["O", 0.4241, 0.0266, 0.288], ["Hf", 0.5482, 0.897, 0.6673], ["N", 0.2952, 0.6812, 0.475], ["O", 0.0626, 0.4386, 0.1022], ["O", 0.6437, 0.9081, 0.2911], ["Sc", 0.7363, 0.0219, 0.1605], ["Hf", 0.5781, 0.0381, 0.3989], ["Hf", 0.5349, 0.3294, 0.358], ["Hf", 0.2777, 0.8676, 0.4405], ["O", 0.2214, 0.8541, 0.7551], ["O", 0.285, 0.5338, 0.125], ["O", 0.8857, 0.0931, 0.4814], ["Sc", 0.3102, 0.6276, 0.2939], ["O", 0.2507, 0.7163, 0.983], ["Hf", 0.5212, 0.6757, 0.4781], ["Sc", 0.3559, 0.1864, 0.6199], ["O", 0.7006, 0.6911, 0.9076], ["O", 0.5785, 0.9933, 0.0841], ["O", 0.7236, 0.1827, 0.7416], ["O", 0.6969, 0.6299, 0.4206], ["N", 0.837, 0.527, 0.6252], ["O", 0.1428, 0.542, 0.3393], ["O", 0.7705, 0.3801, 0.9864], ["O", 0.0053, 0.9577, 0.1329], ["Hf", 0.8085, 0.0421, 0.6481], ["Hf", 0.3303, 0.4898, 0.5332], ["O", 0.2793, 0.3194, 0.4572], ["O", 0.5598, 0.5104, 0.0989], ["O", 0.4623, 0.8656, 0.4954], ["O", 0.4587, 0.5854, 0.6284], ["Sc", 0.2493, 0.35, 0.1509], ["O", 0.7905, 0.8669, 0.0469], ["Hf", 0.0669, 0.0507, 0.507], ["Sc", 0.1024, 0.3624, 0.4415], ["N", 0.484, 0.7983, 0.8097], ["Sc", 0.4795, 0.8593, 0.2113], ["O", 0.502, 0.2902, 0.8194], ["O", 0.927, 0.6377, 0.4165], ["O", 0.5732, 0.2239, 0.0168], ["O", 0.5006, 0.6918, 0.2793], ["Sc", 0.4219, 0.6169, 0.0365], ["O", 0.4665, 0.0658, 0.7036], ["N", 0.6622, 0.1584, 0.2946], ["Hf", 0.954, 0.9937, 0.9653], ["O", 0.475, 0.1894, 0.4661], ["Sc", 0.0758, 0.123, 0.1874], ["O", 0.8166, 0.6116, 0.1545], ["O", 0.4084, 0.0474, 0.9388], ["O", 0.3639, 0.3674, 0.6571], ["O", 0.1859, 0.9481, 0.9803], ["O", 0.1741, 0.4845, 0.8343], ["Hf", 0.3397, 0.3906, 0.8316], ["Hf", 0.294, 0.1666, 0.3443], ["Sc", 0.9868, 0.5489, 0.2373], ["Hf", 0.8048, 0.478, 0.447], ["O", 0.1321, 0.047, 0.3392], ["Hf", 0.0481, 0.8556, 0.7109], ["O", 0.6681, 0.9657, 0.8003], ["O", 0.306, 0.3075, 0.9873], ["N", 0.2755, 0.8129, 0.26], ["O", 0.9356, 0.3937, 0.3578], ["Sc", 0.2358, 0.1294, 0.9584], ["Hf", 0.011, 0.5138, 0.731], ["O", 0.2403, 0.2058, 0.7773], ["Hf", 0.8178, 0.7069, 0.5669], ["N", 0.9947, 0.0409, 0.7132], ["N", 0.1068, 0.8654, 0.5216]]}, "structure_after_r2scan": {"lattice_angstrom": [[10.921, 0.168, 0.156], [0.168, 11.158, 0.008], [0.156, 0.008, 11.263]], "sites_fractional": [["O", 0.467, 0.7941, 0.0422], ["O", 0.1446, 0.27, 0.2931], ["O", 0.8553, 0.8665, 0.641], ["O", 0.6622, 0.0002, 0.5504], ["N", 0.2609, 0.1389, 0.1385], ["O", 0.9125, 0.1999, 0.2006], ["Sc", 0.1025, 0.6657, 0.4888], ["Sc", 0.1492, 0.8311, 0.1257], ["Hf", 0.4547, 0.131, 0.1204], ["O", 0.7491, 0.3214, 0.5244], ["Hf", 0.568, 0.6317, 0.7676], ["O", 0.1352, 0.4981, 0.578], ["N", 0.0422, 0.1581, 0.9438], ["Sc", 0.6484, 0.569, 0.2367], ["Sc", 0.8913, 0.2554, 0.0286], ["O", 0.0038, 0.6866, 0.6524], ["Hf", 0.7736, 0.3628, 0.7022], ["Sc", 0.6197, 0.8569, 0.9449], ["O", 0.9679, 0.8331, 0.8811], ["O", 0.27, 0.0621, 0.5119], ["Hf", 0.0576, 0.2045, 0.7579], ["Hf", 0.1328, 0.5668, 0.9961], ["Hf", 0.5632, 0.1311, 0.8425], ["O", 0.0355, 0.6857, 0.1111], ["N", 0.4635, 0.4952, 0.3992], ["N", 0.6372, 0.7384, 0.6194], ["Hf", 0.854, 0.6977, 0.0027], ["O", 0.6988, 0.4041, 0.3092], ["O", 0.6656, 0.4707, 0.7987], ["N", 0.4469, 0.5309, 0.8848], ["Hf", 0.5983, 0.3975, 0.9597], ["O", 0.813, 0.0931, 0.0093], ["O", 0.9723, 0.59, 0.8992], ["O", 0.0859, 0.2284, 0.5668], ["Sc", 0.818, 0.2291, 0.3519], ["N", 0.4153, 0.2807, 0.2329], ["Hf", 0.3216, 0.8589, 0.8954], ["N", 0.9451, 0.3512, 0.7639], ["O", 0.4216, 0.0227, 0.2886], ["Hf", 0.544, 0.9006, 0.6654], ["N", 0.3001, 0.6843, 0.4715], ["O", 0.0654, 0.4406, 0.1065], ["O", 0.6459, 0.9014, 0.2909], ["Sc", 0.7389, 0.0078, 0.1632], ["Hf", 0.5781, 0.0318, 0.3978], ["Hf", 0.533, 0.3237, 0.355], ["Hf", 0.2755, 0.8723, 0.4321], ["O", 0.2194, 0.859, 0.7577], ["O", 0.2845, 0.5347, 0.1253], ["O", 0.8862, 0.0958, 0.4782], ["Sc", 0.3162, 0.6228, 0.2946], ["O", 0.2463, 0.7169, 0.9824], ["Hf", 0.5179, 0.68, 0.4796], ["Sc", 0.3484, 0.1898, 0.6156], ["O", 0.6987, 0.6912, 0.9074], ["O", 0.5779, 0.9866, 0.0881], ["O", 0.7287, 0.1849, 0.7432], ["O", 0.693, 0.6257, 0.4195], ["N", 0.8352, 0.5291, 0.6242], ["O", 0.1457, 0.5425, 0.3401], ["O", 0.7703, 0.3763, 0.9898], ["O", 0.0001, 0.9567, 0.1423], ["Hf", 0.8058, 0.0421, 0.6466], ["Hf", 0.3345, 0.4899, 0.534], ["O", 0.2846, 0.322, 0.4569], ["O", 0.5574, 0.5074, 0.1001], ["O", 0.4597, 0.8702, 0.4961], ["O", 0.4631, 0.5825, 0.6266], ["Sc", 0.2458, 0.3499, 0.1524], ["O", 0.7881, 0.8613, 0.0467], ["Hf", 0.0664, 0.0534, 0.5099], ["Sc", 0.1038, 0.3671, 0.4448], ["N", 0.4844, 0.8023, 0.8086], ["Sc", 0.4794, 0.8562, 0.208], ["O", 0.5073, 0.2983, 0.8199], ["O", 0.9267, 0.6439, 0.4167], ["O", 0.5702, 0.2207, 0.0121], ["O", 0.5041, 0.6913, 0.2774], ["Sc", 0.4209, 0.6187, 0.0369], ["O", 0.4653, 0.0753, 0.7004], ["N", 0.6649, 0.1514, 0.2939], ["Hf", 0.9635, 0.9887, 0.9726], ["O", 0.4721, 0.1846, 0.4604], ["Sc", 0.0805, 0.1163, 0.198], ["O", 0.8127, 0.6066, 0.1564], ["O", 0.4107, 0.0486, 0.9363], ["O", 0.366, 0.3668, 0.6565], ["O", 0.1807, 0.9512, 0.987], ["O", 0.1764, 0.494, 0.8295], ["Hf", 0.3417, 0.395, 0.8295], ["Hf", 0.2966, 0.1662, 0.347], ["Sc", 0.9874, 0.551, 0.2408], ["Hf", 0.8006, 0.4776, 0.4506], ["O", 0.1451, 0.0367, 0.3411], ["Hf", 0.045, 0.856, 0.7091], ["O", 0.6646, 0.9687, 0.7963], ["O", 0.2924, 0.316, 0.9825], ["N", 0.2774, 0.8079, 0.2551], ["O", 0.9389, 0.4003, 0.3602], ["Sc", 0.2354, 0.1352, 0.9572], ["Hf", 0.0131, 0.5179, 0.7325], ["O", 0.2396, 0.2068, 0.776], ["Hf", 0.8194, 0.7084, 0.5656], ["N", 0.9958, 0.0417, 0.7], ["N", 0.1068, 0.8652, 0.5208]]}, "run_times": ["r²SCAN and HSE06 on the channel's crystal in our DFT code (8 atoms): 8 s on 16 vCPUs (Intel Xeon).", "melt, quench and vibrations of the glass with PET-MAD, 6 runs (105 atoms): 1,985 to 2,296 s each on 4 vCPUs (AMD EPYC).", "r²SCAN relaxation of the glass in our DFT code, 6 runs (105 atoms): 165 to 854 s each on 16 vCPUs (AMD EPYC, Intel Xeon).", "levels of the glass in our DFT code, once with HSE06 and twice with dielectric-dependent PBE0, 6 runs (105 atoms): 443 to 799 s each on 16 vCPUs (AMD EPYC, Intel Xeon).", "melt and quench of the insulator on the channel with PET-MAD, 10 runs (279 atoms): 858 to 1,292 s each on 16 vCPUs (AMD EPYC, Intel Xeon).", "r²SCAN relaxation of the stack in our DFT code, 10 runs (375 atoms): 263 to 704 s each on 16 vCPUs (AMD EPYC, Intel Xeon)."]}